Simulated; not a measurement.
{"step": "Mo(PhEt)2* → Mo(PhEt)* + PhEt*", "abbreviations": {"PhEt": "ethylbenzene, C8H10"}, "face": "Mo(110)", "about": "Part of a network of reactions for the thermal atomic layer deposition of Mo on itself. The slab was cut from the crystal at rev-vdW-DF2's lattice (a = 3.149 Å), and is 6.7 Å thick, with its lowest 50% of atoms held. In rev-vdW-DF2's tests of this slab with Cl, CO and an adatom, a finer k-mesh than the energies' moved an energy of adsorption by up to 0.03 eV (1.5%), a wider cell (where the site was the same) by 0.02 eV (0.8%), and more held layers by 0.02 eV (0.9%), where the percentages are of those energies' mean size. ", "method": "Plane-wave PAW DFT in our DFT code. rev-vdW-DF2 made the structures and vibrations, from starts that learned potentials proposed, and r²SCAN+rVV10, optB88-vdW and RPBE are single points on those structures. optB88-vdW is close kin to rev-vdW-DF2, so their agreement shows little, and RPBE has no dispersion, so it binds large fragments too weakly. A star marks what is adsorbed. Each fragment is alone in its cell on a clean face, where a film that grows is crowded and rough. Energies are electronic, with no zero-point energy unless they say so. The slab is Mo100, with its lowest 50 atoms held, in a cell of 1.75 nm² by 27.5 Å, with a dipole correction. Its k-mesh is 2×2 shifted for structures and 3×3 for energies, which are extrapolated from a Gaussian smearing of 0.2 eV. Each energy had a search for lower electronic states. rev-vdW-DF2's also tested for a magnet, and the other methods have spin only where it found one. Wavenumbers are with the slab held still, so by the reduced mass the stretch of a bond to one of its atoms is too low, by up to about half where that atom is much the lighter. Reactants and products are each at their lowest found, and apart, from runs that aren't among those timed here. For a metal complex that any cycle doses, a whole silane, H2, O2, O3 and N2O, that is only among the forms in which it lands from the gas. Free molecules and solids were relaxed in rev-vdW-DF2 too, in cells and meshes of their own, and each method has one cutoff for them and the slab. Atoms count as bonded within 1.22 times the sum of their covalent radii plus 0.1 Å, and hollows of different stacking aren't told apart.", "search": "The learned potential PET-MAD began 64 scans, and refined the lowest. Another learned potential climbed from 32 copies of the lowest tops. DFT tried 5 of the lowest paths, and a lower one may exist. Moves between sites and conformers are taken to be faster than the step. One calculator jumped between all these structures, which is the likely cause of any warning on its trajectory's energy.", "known_errors": ["Against 15 barriers of small molecules on Ru, Rh, Ir and NiAl, derived from measurements (three are those of functionals that match molecular beams, one of them RPBE), the mean absolute error was 0.41 eV (46% of the mean size) in rev-vdW-DF2, 0.50 (55%) in r²SCAN+rVV10, 0.35 (39%) in optB88-vdW and 0.16 (18%) in RPBE. On average rev-vdW-DF2 put the 7 from the gas 0.56 eV (77%) too low, the 5 splittings on the surface 0.29 eV (31%) too low and the 3 recombinations 0.28 eV (22%) too high. In rev-vdW-DF2, 29 differences between them of over 0.2 eV (0.87 on average) were 58% off, and 86% had the right sign. So rev-vdW-DF2 missed our pass mark (0.2 eV and 25%, with differences under 50% off and 85% right in sign). RPBE met it. Trends between faces are barely tested. No measured case had a halogen, a precursor or a large ligand, or was on Mo or a silicide.", "In all 26 whole reactions that were checked against tabulated enthalpies (of metal halides, carbonyls and RuO₄), all four methods put the way from the gaseous precursor to the film too far uphill, by a mean 1.6 to 1.9 eV a molecule (47% to 57% of the mean size). Their spread doesn't show this error, and how it's shared among the steps is unknown.", "A random 162 steps were searched again on PET-MAD alone, about three times as hard and from another seed. In rev-vdW-DF2 its top was over 0.1 eV lower (about 14% of a typical barrier) in 24, and that much higher in 11. Only 10 of the lower ones were converged saddles that lead to the products, and those were at most 0.5 eV lower.", "As a test of the program alone, VASP made r²SCAN+rVV10 single points on the same structures for 1099 steps of smaller fragments without spin. Its barriers differed from our DFT code's by a mean 0.004 eV (0.6% of their mean size), and by at most 0.03."], "outcome": "On the lowest proposed path DFT couldn't converge this step's saddle, so the barrier is only an estimate, which may be too high or too low. The top is no stationary point: DFT relaxed it with its reacting coordinates held where PET-MAD's path was highest, and with springs on any other bond within the adsorbate that was about to part. Its distances from the slab were held too, as a first relaxation slid away from that point or was otherwise unsound. ", "reaction_energy_eV": {"rev-vdW-DF2": -3.34, "r²SCAN+rVV10": -3.56, "optB88-vdW": -3.21, "RPBE": -2.56, "range": "1.00 eV, 32% of their mean size (0.35 eV without RPBE)", "signs": "agree"}, "in_rev-vdW-DF2": {"apart": {"Mo(PhEt)2*": "C to 1 Mo (×3); C to 3 Mo; C to 2 Mo", "Mo(PhEt)*": "Mo to 4 Mo; C to 1 Mo (×3); C to 3 Mo; C to 2 Mo (×2)", "PhEt*": "C to 1 Mo (×3); C to 3 Mo; C to 2 Mo (×2)"}, "at_the_top": {"bonds_to_the_slab_Å": {"C27–Mo(s)": [2.13], "C28–Mo(s)": [2.38, 2.43], "C30–Mo(s)": [2.21], "C32–Mo(s)": [2.41, 2.42], "C34–Mo(s)": [2.15], "C36–Mo(s)": [2.45, 2.46]}, "own_bonds_Å": {"C2–C6": 1.52, "Mo1–C9": 2.18, "C6–C9": 1.51, "Mo1–C10": 2.17, "C9–C10": 1.44, "Mo1–C12": 2.19, "C10–C12": 1.44, "Mo1–C14": 2.23, "C12–C14": 1.43, "Mo1–C16": 2.23, "C14–C16": 1.43, "Mo1–C18": 2.2, "C9–C18": 1.44, "C16–C18": 1.43, "C20–C24": 1.52, "C24–C27": 1.52, "C27–C28": 1.49, "Mo1–C30": 2.15, "C28–C30": 1.48, "Mo1–H31": 2.1, "C30–H31": 1.17, "C30–C32": 1.5, "C32–C34": 1.48, "C27–C36": 1.48, "C34–C36": 1.47}, "bader_charge_e": -1.15, "bader_charges_e": {"Mo1": 1.07, "C2": 0.02, "C6": 0.05, "C9": -0.12, "C10": -0.15, "C12": -0.14, "C14": -0.14, "C16": -0.14, "C18": -0.15, "C20": 0.02, "C24": 0.07, "C27": -0.18, "C28": -0.29, "C30": -0.43, "C32": -0.34, "C34": -0.21, "C36": -0.24}, "work_function_eV": {"clean": 4.84, "with_it": 3.87}, "d_band_centre_of_the_bonded_atoms_when_clean_eV": -0.2, "largest_move_of_a_slab_atom_Å": 0.14, "wavenumbers_cm-1": "25 36 44 69 72 82 88 97 122 126 128 163 198 226 234 258 260 284 339 341 352 366 410 413 423 446 474 482 505 532 536 542 575 598 622 674 705 733 741 752 755 770 782 803 812 828 831 841 848 872 897 938 950 967 976 981 994 1000 1026 1031 1050 1055 1064 1100 1107 1116 1163 1174 1190 1210 1219 1237 1241 1253 1279 1301 1304 1337 1347 1354 1364 1372 1390 1396 1406 1413 1425 1435 1435 1445 1461 2268 2722 2738 2802 2806 2840 2884 2915 2916 2972 2974 2987 2996 3017 3027 3028 3087 3096 3104 3111"}}, "notes": ["Mo(PhEt)2* is taken as it lands from the gas, with no full bond from its Mo to the slab. A form with one may be much lower, and may be the one in which it lands on another face.", "Whatever has over nine atoms other than H is in a wider cell than the rest. Each energy is taken against its own cell's clean slab.", "In RPBE the reactant lies above the free molecule at this structure, so that method's rates here mean little."], "notes_on_the_results": {"doubts": ["Mo(PhEt)* has a ring that lies on the slab, and holds its Mo by only one carbon, so it's well on the way to splitting."]}, "run_times": ["a search for a fragment's poses with the learned potential PET-MAD (137 atoms): 719 s on 16 vCPUs (AMD EPYC).", "a search for a step's saddles with the learned potential PET-MAD (137 atoms): 5,481 s on 16 vCPUs (AMD EPYC).", "rev-vdW-DF2 search for a saddle and its ends in our DFT code, with the learned potential PET-MAD choosing the steps, 2 runs (137 atoms): 7,611 to 18,053 s each on 16 vCPUs (AMD EPYC).", "rev-vdW-DF2 relaxation of a slab in our DFT code (100 atoms): 112 s on 16 vCPUs (AMD EPYC).", "rev-vdW-DF2 single point on a slab in our DFT code, with a search for lower electronic states, 2 runs (100 atoms): 46 to 698 s each on 16 vCPUs (AMD EPYC).", "r²SCAN+rVV10 single point on a slab in our DFT code, with a search for lower electronic states, 2 runs (100 to 137 atoms): 326 to 342 s each on 16 vCPUs (AMD EPYC).", "optB88-vdW single point on a slab in our DFT code, with a search for lower electronic states, 2 runs (100 to 137 atoms): 82 to 254 s each on 16 vCPUs (AMD EPYC).", "RPBE single point on a slab in our DFT code, with a search for lower electronic states, 2 runs (100 to 137 atoms): 78 to 147 s each on 16 vCPUs (AMD EPYC).", "searches for saddles and their ends with a learned potential, and not DFT (137 atoms): 34 s on one shared H100.", "rev-vdW-DF2 relaxation of a held top in our DFT code, with the learned potential PET-MAD choosing the steps, 2 runs (137 atoms): 362 to 639 s each on 16 vCPUs (AMD EPYC).", "a run of our DFT code that needed more memory (137 atoms): 289 s on 16 vCPUs (Intel Xeon).", "rev-vdW-DF2 single point on a slab in our DFT code, with a search for lower electronic states (137 atoms): 592 s on 32 vCPUs (Intel Xeon).", "rev-vdW-DF2 force constants of an adsorbate by finite differences in our DFT code, 7 runs (137 atoms): 1,389 to 2,600 s each on 16 vCPUs (AMD EPYC, Intel Xeon)."]}